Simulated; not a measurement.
{"formula": "NaLi2TlCl6", "space_group": "R3", "property": "orbital make-up of the electronic states", "method": {"name": "r²SCAN, with Löwdin's projections of the states", "program": "our DFT code", "known_error": "In our tests on 61 crystals, our DFT code and VASP agreed within 0.05 eV on a centre and 1 point on a share nine times in ten, but another choice of orbitals often changes a share by 10 to 60% of itself, and typically moves a centre by 0.1 eV, or by 0.3 for an early metal's d and 0.7 for a metal's p."}, "notes": ["Our DFT code projects the states on free atoms' orbitals, made orthogonal by Löwdin's method, and our own script averages over energy, so counts and shares are approximate.", "A shell's centre is the mean energy of the middle 80% of its filled states, over all its element's atoms, and its marks are the means around their 10% and 90% points. Its count includes its share of the bonds, so a formally empty shell has one too.", "Energies are from the valence-band top, and states are counted down to −17 eV. A shell may have gaps between its marks, so its centre is a mean and needn't be a level. Weight in a distant band can pull a mark far out, and the centre too.", "The shares of the highest filled and the lowest empty state are means over any states that are degenerate with them. Those within 0.3 eV can differ, since a flatter band nearby can outweigh that state.", "The rest of the states lies in shells that aren't named, such as most elements' outer s, or in no orbital, as between the atoms. Most metals' empty p shells aren't projected on, so their neighbours' counts and shares take in part of that weight.", "These states are calculated without spin–orbit coupling, which would split Tl 6p.", "The remaining notes are on the crystal's structure and ground state.", "The gap of a halide in r²SCAN is typically 25 to 35% too narrow, by our tests."], "structure": {"cell": {"a": 6.58, "c": 18.094}, "sites": [["Na", "3a", 0, 0, 0], ["Li", "3a", 0, 0, 0.2006], ["Li", "3a", 0, 0, 0.7025], ["Tl", "3a", 0, 0, 0.5094], ["Cl", "9b", 0.0156, 0.3437, 0.773], ["Cl", "9b", 0.0456, 0.7002, 0.2703]], "relaxed_in": "r²SCAN", "starting_structure": "a calculated one from the Alexandria database"}, "values": {"filled_shells": {"Tl 6s": {"electrons_per_atom": 1.0, "centre_eV": -5.32, "lower_mark_eV": -11.6, "upper_mark_eV": -4.8}, "Tl 6p": {"electrons_per_atom": 1.3, "centre_eV": null, "lower_mark_eV": null, "upper_mark_eV": -1.7}, "Cl 3p": {"electrons_per_atom": 5.6, "centre_eV": -1.05, "lower_mark_eV": -2.6, "upper_mark_eV": -0.2}}, "shares_within_0.3_eV_of_the_valence_band_top_percent": {"Cl 3p": 98, "the rest": 2}, "shares_within_0.3_eV_of_the_conduction_band_bottom_percent": {"Cl 3p": 49, "Tl 6s": 44, "the rest": 7}, "shares_of_the_highest_filled_state_percent": {"Cl 3p": 99, "the rest": 1}, "shares_of_the_lowest_empty_state_percent": {"Cl 3p": 42, "Tl 6s": 40, "Tl 6p": 1, "the rest": 18}}, "ground_state": {"method": "r²SCAN", "program": "our DFT code", "energy_above_hull_meV_per_atom": 10, "magnetic_order": "none"}, "notes_on_the_results": {"notes": ["Part of Tl 6p lies far down, among the s bands, which pull its lower mark down to −13.5 eV, and can pull its centre too, which comes out at −6.34 eV, so neither is given as a value."]}, "run_times": {"this_property": ["Our DFT code, r²SCAN single point with density of states (10 atoms, 5×5×5 k-mesh, 10×10×10 k-mesh for the density of states): 21 s on 16 vCPUs (Intel Xeon)."]}}